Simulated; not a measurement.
{"molecule": "NbO", "what": "How niobium monoxide ionises, takes up an electron and breaks into ions, in the gas", "formula": "NbO", "about": "Each species is calculated as one molecule in vacuum, in its lowest form found. Molecules are chosen to fill series, and some have never been made.", "series": ["The ions of MO, in the gas", "The ions of NbX (X doubly bound), in the gas", "The ions of Nb(O)Hₙ, in the gas", "The ions of Nb(O)Meₙ, in the gas", "The ions of NbOFₙ, in the gas", "The ions of NbOClₙ, in the gas", "The ions of NbOBrₙ, in the gas", "The ions of NbO(NH2)ₙ, in the gas", "The ions of NbO(OH)ₙ, in the gas", "The ions of NbO(OMe)ₙ, in the gas", "Ions by the loss of O from MO, in the gas", "Ions by the loss of X from NbX (X doubly bound), in the gas", "Ions by the loss of O from Nb(O)Hₙ, in the gas", "Ions by the loss of O from Nb(O)Meₙ, in the gas", "Ions by the loss of O from NbOFₙ, in the gas", "Ions by the loss of O from NbOClₙ, in the gas", "Ions by the loss of O from NbOBrₙ, in the gas", "Ions by the loss of O from NbO(NH2)ₙ, in the gas", "Ions by the loss of O from NbO(OH)ₙ, in the gas", "Ions by the loss of O from NbO(OMe)ₙ, in the gas"], "method": {"program": "PySCF 2.15.1, with density fitting. Our own code converges most of its orbitals, by direct minimisation, moves the atoms, and does some of its sums in a faster order.", "structures": "Relaxed in ωB97X-D3(BJ) and def2-TZVP (def2-SVP on C and H past 12 atoms), with core potentials beyond Kr, and with diffuse s and p functions for an anion. Differences of its forces gave the harmonic vibrations. Hirshfeld's charges and spins rest on spherical, spin-restricted Hartree–Fock atoms in their ground configurations, with fractional fillings.", "search": "A neutral's shapes, conformers and spins were searched with the learned potential OrbMol-v2, and then with DFT. Each ion was relaxed in its likely spins, first in def2-SVP, from the neutral's structure, from forms that the potential proposed and, with up to 8 atoms, from stretched and bent ones. It's the lowest form that any start reached, even if its bonds changed. Other isomers weren't searched for, and may lie lower.", "energies": "Differences of single points on those structures, with all electrons and scalar relativity (X2C), in x2c-TZVPPall with diffuse s, p and d functions (on H, x2c-TZVPall with a diffuse s). Each electronic state is the lowest found in ωB97X-D3(BJ), and the other methods start from it. Open shells are unrestricted, and so is a singlet where that was found to lower it. The main method is ωB97M-V, whose VV10 term is added after convergence, and B2GP-PLYP is a double hybrid. Each species has the spin that is lowest in ωB97M-V, unless all three other functionals put another lower. PBE0, and r²SCAN more so, tend to spread a hole or an extra electron too widely, which makes such ions too stable. An anion counts only if it holds its electron, in ωB97M-V and at its own structure, since the energy of one that doesn't depends on the basis.", "CCSD(T)": "On BHandHLYP's determinant of the same state, in x2c-QZVPPall with diffuse s to f functions (on H, x2c-TZVPPall with diffuse s and p). The empty orbitals are cut to the natural ones with fillings over about 10⁻⁴, and MP2 adds the rest. The valence is correlated, with the outer core of groups 1 to 12 and the filled d shell of groups 13 and 14. It isn't extrapolated to a complete basis.", "shared_terms": "Every method's value includes the same spin–orbit shift, from two-component X2C with Boettger's screening, in a split-valence basis, with 30% exact and 70% non-collinear Slater exchange, whose spin part is scaled where a transition metal's spin would otherwise change. In tests that scaling itself lowered a state by up to 0.14 eV (2% of an ionisation energy), and which states had it isn't recorded. The shift can also miss much of a degenerate level's lowering, which matters most in small radicals of heavy metals. Adiabatic values and thresholds are for 0 K, with the same unscaled zero-point energies. Vertical ones have none. An affinity is positive where the anion lies below the neutral."}, "checks_against_measurements": ["On 24 measured vertical ionisation energies of transition metals' compounds (d⁰ and d¹⁰ halides and oxides, metallocenes and two carbonyls), ωB97M-V is off by a mean of 0.22 eV (2.3%), which passes the limit of 5% that was set beforehand, as do its trends. It had no case like this one, so this counts as unchecked.", "On 23 measured adiabatic ionisation energies of transition metals' compounds (small oxides, carbonyls, Cp compounds and three monofluorides), ωB97M-V is off by a mean of 0.22 eV (2.9%), which passes the limit of 5% that was set beforehand, as do its trends. Its mean signed error is -1.8%, and its largest is 0.68 eV. Its differences between related molecules are 16% off, and 37 of the 38 that are clearly not zero have the right sign. The other methods' mean errors are PBE0-D3(BJ) 2.4% on 23, r²SCAN-D4 2.7% on 23, B2GP-PLYP-D3(BJ) 7.1% on 23, CCSD(T) 1.7% on 14.", "On 36 measured adiabatic electron affinities of transition metals' compounds (mostly oxides and carbonyls, with only two halides), ωB97M-V is off by a mean of 0.20 eV (9.8%), which passes the limit of 12% that was set beforehand, as do its trends. Its mean signed error is -5.6%, and its largest is 0.82 eV. Its differences between related molecules are 32% off, and 71 of the 72 that are clearly not zero have the right sign. The other methods' mean errors are PBE0-D3(BJ) 9.5% on 36, r²SCAN-D4 10.7% on 36, B2GP-PLYP-D3(BJ) 18.5% on 36, CCSD(T) 4.9% on 30.", "On 14 measured vertical detachment energies (two thirds of them of metal halides' closed-shell anions), ωB97M-V is off by a mean of 0.13 eV (2.7%), but that is too few to judge. It gave no value for 1 more. Its mean signed error is -2.0%, and its largest is 0.22 eV. Its differences between related molecules are 17% off, and 5 of the 5 that are clearly not zero have the right sign. The other methods' mean errors are PBE0-D3(BJ) 11.1% on 14, r²SCAN-D4 15.0% on 14, B2GP-PLYP-D3(BJ) 5.4% on 14, CCSD(T) 1.2% on 14.", "On 16 measured thresholds of dissociative ionisation (of halomethanes, three hydrides and three carbonyls), ωB97M-V is off by a mean of 0.25 eV (2.1%), which passes the limit of 3% that was set beforehand, as do its trends. It had no case like this one, so this counts as unchecked.", "Vertical affinities and the other thresholds have no check of their own."], "check_of_the_search": "120 of these molecules, of up to 25 atoms, were drawn at random and calculated again from other starts, with twice the search. Of 63 main-group ones, 59 kept their ionisation energies and adiabatic affinity within 0.05 eV (about 0.5% of an ionisation energy), and in 1 a value changed by over 0.2 eV or only one search found the ion. Of 57 with a transition metal, 54 kept their ionisation energies and adiabatic affinity within 0.05 eV (about 0.5% of an ionisation energy), and in none a value changed by over 0.2 eV or only one search found the ion.", "check_in_a_second_code": "Psi4 1.11 repeated ωB97M-V's single points for 56 small molecules drawn at random, from its own first guess and with no search for the electronic state. Of 99 adiabatic ionisation energies and affinities, 88 agree within 0.02 eV (about 0.2% of an ionisation energy, or 1% of an affinity), and 9 differ by over 0.1 eV. In 8 of those Psi4's total energies are the higher, as they would be if it stopped in a higher state. The median difference is 0.3 meV. ", "doubts": ["One determinant may give only part of the spin–orbit lowering of the free Nb⁺, so thresholds that produce it may be too high.", "One determinant may give only part of the spin–orbit lowering of the free Nb⁻, so thresholds that produce it may be too high.", "Some of these results are doubtful; see the notes after them."], "ionisation": {"vertical_ionisation_energy": {"eV": {"ωB97M-V": 7.02, "PBE0-D3(BJ)": 7.31, "r²SCAN-D4": 7.48, "B2GP-PLYP-D3(BJ)": 7.1, "CCSD(T)": 7.18}, "agreement": "They agree on its sign, and span 0.46 eV (7% of ωB97M-V's).", "of_which_eV": {"spin–orbit": 0.0}}, "adiabatic_ionisation_energy": {"eV": {"ωB97M-V": 6.98, "PBE0-D3(BJ)": 7.26, "r²SCAN-D4": 7.47, "B2GP-PLYP-D3(BJ)": 7.11, "CCSD(T)": 7.18}, "agreement": "They agree on its sign, and span 0.49 eV (7% of ωB97M-V's).", "of_which_eV": {"zero-point": 0.0, "spin–orbit": 0.0}}, "the_ion's_relaxation_from_the_neutral's_structure_in_ωB97M-V_eV": -0.05, "the_orbital_that_is_emptied_in_ωB97M-V": {"percent_on": {"Nb 5s": 80, "Nb 4d": 8, "beyond the free atoms' filled and partly filled shells": 9}, "rms_radius_Å": 1.9, "without_that_electron_it_is_a": "triplet"}}, "attachment": {"vertical_electron_affinity": {"eV": {"ωB97M-V": 1.14, "PBE0-D3(BJ)": 0.92, "r²SCAN-D4": 0.84, "B2GP-PLYP-D3(BJ)": 0.99, "CCSD(T)": 1.22}, "agreement": "They agree on its sign, and span 0.38 eV (33% of ωB97M-V's).", "of_which_eV": {"spin–orbit": 0.0}}, "adiabatic_electron_affinity": {"eV": {"ωB97M-V": 1.16, "PBE0-D3(BJ)": 0.93, "r²SCAN-D4": 0.87, "B2GP-PLYP-D3(BJ)": 1.02, "CCSD(T)": 1.26}, "agreement": "They agree on its sign, and span 0.39 eV (34% of ωB97M-V's).", "of_which_eV": {"zero-point": 0.0, "spin–orbit": 0.0}}, "anion's_vertical_detachment_energy": {"eV": {"ωB97M-V": 1.18, "PBE0-D3(BJ)": 0.95, "r²SCAN-D4": 0.87, "B2GP-PLYP-D3(BJ)": 1.02, "CCSD(T)": 1.26}, "agreement": "They agree on its sign, and span 0.39 eV (33% of ωB97M-V's).", "of_which_eV": {"spin–orbit": 0.0}}, "the_ion's_relaxation_from_the_neutral's_structure_in_ωB97M-V_eV": -0.01, "the_extra_electron's_orbital_in_the_relaxed_anion_in_ωB97M-V": {"percent_on": {"Nb 5s": 85, "beyond the free atoms' filled and partly filled shells": 11}, "rms_radius_Å": 2.5, "without_that_electron_it_is_a": "quartet"}}, "breaking": {"a_threshold_is": "The least energy that an electron has to bring, for two parts at rest in their lowest forms. An ion can appear later than that, since no barrier or rate of breaking is calculated, and attachment happens only at the molecule's resonances, which aren't calculated either. A negative threshold means that the step gives out energy. To break a bond into neutrals or an ion pair, an electron usually has to excite the molecule first, which can take several eV more than the energy given. Only the breaks that are listed were calculated, and another, such as one within a ligand or the loss of H2 or HX, may need less.", "breaks": [{"parts": [{"species": "Nb", "name": "niobium atom", "spins": {"Nb": "sextet", "Nb⁺": "quintet", "Nb⁻": "quintet"}, "in_ωB97M-V_eV": {"adiabatic ionisation energy": 6.59, "adiabatic electron affinity": 0.7}}, {"species": "O", "name": "oxygen atom", "spins": {"O": "triplet", "O⁺": "quartet", "O⁻": "doublet"}, "in_ωB97M-V_eV": {"adiabatic ionisation energy": 13.79, "adiabatic electron affinity": 1.47}}], "thresholds": [{"bond dissociation energy at 0 K": "NbO → Nb + O", "eV": {"ωB97M-V": 7.38, "PBE0-D3(BJ)": 7.33, "r²SCAN-D4": 7.53, "B2GP-PLYP-D3(BJ)": 7.8, "CCSD(T)": 7.75}, "agreement": "They agree on its sign, and span 0.47 eV (6% of ωB97M-V's).", "of_which_eV": {"zero-point": -0.07, "spin–orbit": -0.01}}, {"dissociative ionisation": "e⁻ + NbO → Nb⁺ + O + 2 e⁻", "eV": {"ωB97M-V": 13.96, "PBE0-D3(BJ)": 14.2, "r²SCAN-D4": 14.6, "B2GP-PLYP-D3(BJ)": 14.46, "CCSD(T)": 14.51}, "agreement": "They agree on its sign, and span 0.64 eV (5% of ωB97M-V's).", "of_which_eV": {"zero-point": -0.07, "spin–orbit": -0.02}, "dissociation_energy_of_NbO⁺_into_these_in_ωB97M-V_eV": 6.99}, {"dissociative ionisation": "e⁻ + NbO → Nb + O⁺ + 2 e⁻", "eV": {"ωB97M-V": 21.16, "PBE0-D3(BJ)": 21.16, "r²SCAN-D4": 21.22, "B2GP-PLYP-D3(BJ)": 21.45, "CCSD(T)": 21.25}, "agreement": "They agree on its sign, and span 0.29 eV (1% of ωB97M-V's).", "of_which_eV": {"zero-point": -0.07, "spin–orbit": -0.01}, "dissociation_energy_of_NbO⁺_into_these_in_ωB97M-V_eV": 14.19}, {"dissociative attachment": "e⁻ + NbO → Nb⁻ + O", "eV": {"ωB97M-V": 6.67, "PBE0-D3(BJ)": 6.84, "r²SCAN-D4": 7.06, "B2GP-PLYP-D3(BJ)": 7.12, "CCSD(T)": 6.9}, "agreement": "They agree on its sign, and span 0.45 eV (7% of ωB97M-V's).", "of_which_eV": {"zero-point": -0.07, "spin–orbit": -0.01}, "dissociation_energy_of_NbO⁻_into_these_in_ωB97M-V_eV": 7.83}, {"dissociative attachment": "e⁻ + NbO → Nb + O⁻", "eV": {"ωB97M-V": 5.91, "PBE0-D3(BJ)": 5.96, "r²SCAN-D4": 6.04, "B2GP-PLYP-D3(BJ)": 6.42, "CCSD(T)": 6.36}, "agreement": "They agree on its sign, and span 0.51 eV (9% of ωB97M-V's).", "of_which_eV": {"zero-point": -0.07, "spin–orbit": -0.01}, "dissociation_energy_of_NbO⁻_into_these_in_ωB97M-V_eV": 7.06}, {"ion pair": "e⁻ + NbO → Nb⁺ + O⁻ + e⁻", "eV": {"ωB97M-V": 12.49, "PBE0-D3(BJ)": 12.84, "r²SCAN-D4": 13.11, "B2GP-PLYP-D3(BJ)": 13.09, "CCSD(T)": 13.12}, "agreement": "They agree on its sign, and span 0.63 eV (5% of ωB97M-V's).", "of_which_eV": {"zero-point": -0.07, "spin–orbit": -0.02}}]}], "notes": ["In ωB97M-V the lowest dissociative ionisation here is e⁻ + NbO → Nb⁺ + O + 2 e⁻, at 13.96 eV. It's the lowest in the other methods too.", "In ωB97M-V the lowest dissociative attachment here is e⁻ + NbO → Nb + O⁻, at 5.91 eV. It's the lowest in the other methods too."]}, "structures": [{"species": "NbO", "spin": "quartet", "⟨S²⟩_in_ωB97M-V": 3.77, "spins_relaxed": ["doublet", "quartet"], "electronic_energies_of_other_low_spins_over_this_one_eV": {"doublet": {"ωB97M-V": 0.44, "PBE0-D3(BJ)": 0.58, "r²SCAN-D4": 0.43, "B2GP-PLYP-D3(BJ)": 0.56, "note": "This is a mixture of spins (⟨S²⟩ is 1.60 in ωB97M-V), so the pure doublet's gap may differ much."}}, "starts_relaxed": {"by the learned potential": 18, "by DFT": 6}, "in_ωB97X-D3(BJ)": {"parts": [{"part": "Nb", "count": 1, "Hirshfeld_charge_e": 0.41, "Hirshfeld_spin": 3.05}, {"part": "O", "count": 1, "distances_Å": {"Nb–O": 1.673}, "Hirshfeld_charge_e": -0.41, "Hirshfeld_spin": -0.05}], "zero_point_energy_eV": 0.066, "harmonic_wavenumbers_cm⁻¹": "1060", "atoms_Å": "Nb 0.000 0.000 0.000; O -1.667 0.054 -0.132"}}, {"species": "NbO⁺", "spin": "triplet", "⟨S²⟩_in_ωB97M-V": 2.01, "spins_relaxed": ["singlet", "triplet"], "electronic_energies_of_other_low_spins_over_this_one_eV": {"singlet": {"ωB97M-V": 0.35, "PBE0-D3(BJ)": 0.29, "r²SCAN-D4": 0.08, "B2GP-PLYP-D3(BJ)": 0.24, "note": "This is a mixture of spins (⟨S²⟩ is 1.00 in ωB97M-V), so the pure singlet's gap may differ much. It's probably about twice as large."}}, "starts_relaxed": {"by DFT": 8}, "in_ωB97X-D3(BJ)": {"parts": [{"part": "Nb", "count": 1, "Hirshfeld_charge_e": 1.27, "Hirshfeld_spin": 2.08}, {"part": "O", "count": 1, "distances_Å": {"Nb–O": 1.636}, "Hirshfeld_charge_e": -0.27, "Hirshfeld_spin": -0.08}], "zero_point_energy_eV": 0.07, "harmonic_wavenumbers_cm⁻¹": "1135", "atoms_Å": "Nb 0.000 0.000 0.000; O -1.626 0.095 -0.157"}}, {"species": "NbO⁻", "spin": "triplet", "⟨S²⟩_in_ωB97M-V": 2.05, "spins_relaxed": ["singlet", "triplet", "quintet"], "electronic_energies_of_other_low_spins_over_this_one_eV": {"singlet": {"ωB97M-V": 0.37, "PBE0-D3(BJ)": 0.3, "r²SCAN-D4": 0.12, "B2GP-PLYP-D3(BJ)": 0.24, "note": "This is a mixture of spins (⟨S²⟩ is 1.00 in ωB97M-V), so the pure singlet's gap may differ much. It's probably about twice as large."}}, "starts_relaxed": {"by DFT": 9}, "in_ωB97X-D3(BJ)": {"parts": [{"part": "Nb", "count": 1, "Hirshfeld_charge_e": -0.48, "Hirshfeld_spin": 2.04}, {"part": "O", "count": 1, "distances_Å": {"Nb–O": 1.702}, "Hirshfeld_charge_e": -0.52, "Hirshfeld_spin": -0.04}], "zero_point_energy_eV": 0.062, "harmonic_wavenumbers_cm⁻¹": "996", "atoms_Å": "Nb 0.000 0.000 0.000; O -1.694 0.088 -0.143"}}], "notes_on_the_results": {"doubts": ["ωB97M-V is 0.62 eV from CCSD(T) for e⁻ + NbO → Nb⁺ + O⁻ + e⁻ (and over 0.35 eV for 3 more thresholds), so the main value is unsure.", "CCSD(T) is unsure, since its triples move it by 0.77 eV for e⁻ + NbO → Nb⁺ + O + 2 e⁻ (and over 0.6 eV for 2 more thresholds).", "In the reference determinant of B2GP-PLYP-D3(BJ), NbO⁻ is a mixture of spins (⟨S²⟩ is 2.24, against 2.00 for a pure triplet), which makes B2GP-PLYP-D3(BJ) less sure.", "In the reference determinant of B2GP-PLYP-D3(BJ), NbO⁻ at the neutral's structure is a mixture of spins (⟨S²⟩ is 2.22, against 2.00 for a pure triplet), which makes B2GP-PLYP-D3(BJ) less sure."]}, "run_times": ["search over shapes, conformers and spins, with the learned potential OrbMol-v2 (2 atoms): 11 s on 4 vCPUs (AMD EPYC).", "ωB97X-D3(BJ) relaxations of a neutral species, with its vibrations, and its single points in four functionals and with spin–orbit coupling, and its ions at that structure, its Hartree–Fock orbitals and its dipole in small fields, in PySCF, 3 runs (1 to 2 atoms): 36 to 241 s each on 4 vCPUs (AMD EPYC).", "CCSD(T) in a quadruple-zeta basis, in PySCF, 9 runs (1 to 2 atoms): 5 to 113 s each on 4 vCPUs (AMD EPYC, Intel Xeon).", "ωB97X-D3(BJ) relaxations of a cation, with its vibrations, and its single points in four functionals and with spin–orbit coupling, in PySCF, 3 runs (1 to 2 atoms): 7 to 180 s each on 4 vCPUs (AMD EPYC).", "ωB97X-D3(BJ) relaxations of an anion, with its vibrations, and its single points in four functionals and with spin–orbit coupling, in PySCF, 3 runs (1 to 2 atoms): 10 to 188 s each on 4 vCPUs (AMD EPYC)."]}